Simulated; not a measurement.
{"formula": "YNi4P2", "space_group": "P4_2/mnm", "property": "Bader charges", "method": {"name": "r²SCAN, with Bader's analysis of the density", "program": "our DFT code", "known_error": "In our tests on over 100 crystals, our DFT code's and VASP's mean charges of an element differed by 0.01 e in the median, and by about 0.3 e at most, in perchlorates, where our DFT code's match a calculation with all the electrons."}, "notes": ["A Bader charge is not an oxidation state: in a salt it's usually smaller, and in an alloy it also counts how the atoms share the space.", "Our own script averages the atoms' charges, and gives any maximum of the density on a bond between two like atoms of a non-metal or metalloid to those atoms.", "Electrons between the atoms, as in an electride, count as an atom's unless the density has a maximum there."], "values": {"mean_charges_e": {"Y": 1.73, "Ni": -0.01, "P": -0.84}, "mean_basin_volumes_Å3": {"Y": 13.2, "Ni": 11.3, "P": 15.4}}, "structure": {"cell": {"a": 7.067, "c": 3.568}, "sites": [["Y", "2a", 0, 0, 0], ["Ni", "8i", 0.1633, 0.584, 0], ["P", "4f", 0.2791, 0.2791, 0]], "relaxed_in": "r²SCAN", "starting_structure": "a calculated one from the Materials Project"}, "ground_state": {"method": "r²SCAN", "program": "our DFT code", "energy_above_hull_meV_per_atom": 9, "magnetic_order": "none"}, "run_times": {"this_property": ["Our DFT code, r²SCAN single point with Bader charges (14 atoms, 504 k-points): 39 s on 4 vCPUs (AMD EPYC)."]}}